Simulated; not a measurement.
{"subject": "Diffusion of Mg in place of Ru, with one Ru vacancy, along the Σ5 (310)[001] symmetric tilt boundary of RuAl (CsCl type)", "series": ["Vacancies, alone or with a guest, diffusing along the Σ5 (310)[001] symmetric tilt boundary of RuAl (CsCl type), in which the moving element changes", "Diffusion of Mg in place of Ru, with one Ru vacancy, along grain boundaries of RuAl (CsCl type), in which the boundary changes"], "method": "Plane-wave PAW r²SCAN, at a cutoff of 450 eV, with no spin–orbit coupling, zero-point energy, tunnelling or entropy. The periodic cell has 156 sites and one defect, 8.9 Å from its images. Its size is fixed, as are the atoms at its second boundary, 12.5 Å away. The perfect crystal's cell has 128 sites, and meshes that are about as dense. A learned potential proposed the defect's forms and the hops between them, some of several atoms at once, within about 4.5 Å of the boundary. An optimiser of ours then relaxed on r²SCAN's forces the forms that might be lowest, and the forms and saddles of the lowest routes, aiming at 0.03 eV/Å, on 4 k-points and with a Gaussian smearing of 0.25 eV. Those runs had no spin. It passed by those of the host's hops that the potential, corrected by the case's DFT results, put about 0.3 eV or more under their route's top. Hops in which atoms pass from site to site in a ring round the cell, or that take an antisite about half its width from the rest of the defect, were left out. Each relaxed hop was traced from end to end, in steps that move no atom by more than about 1 Å, so a short one may have no points but its ends and its top. No frequencies were calculated. Each energy is a single point on 26 k-points, with a search for lower electronic states, extrapolated from a smearing of 0.15 eV. There the program solves a few k-points and interpolates to the rest, and the search's trials take a coarser mesh. The other methods are such single points on r²SCAN's deciding structures, on 26 k-points, scaled to their own volume of RuAl: PBEsol (360 eV, lengths × 0.9975) and RPBE (360 eV, lengths × 1.0131). Lengths, charges and moments are r²SCAN's. A route is a chain of hops that carries Mg on without end, at least partly along the named direction, and its migration barrier is its highest point over that defect's lowest form. A guest and its vacancy or extra atom travel together, within about half the cell's width, so routes on which they part are left out. Of the host's atoms only Ru was sent from site to site, so forms and routes with antisites weren't sought, though any that turned up count. They could raise or lower the barrier. Each migration barrier counts from the lowest state in its own cell, so where the boundary binds the mover it can have a higher one than the crystal and still carry more.", "known_errors": "In random cases without a gap, a second search, twice as hard and on another potential, changed the easiest direction's value by 0.03 eV on average (2% of the mean value), and by over 0.1 eV in 4 of 32, and the other direction's by 0.02 eV on average (1% of the mean value), and by over 0.1 eV in 3 of 32. In tests, mostly of metals' grain boundaries, a new search in a cell of about twice the area changed the easiest direction's value by 0.15 eV on average (8% of the mean value), and by over 0.1 eV in 7 of 12, and the other direction's by 0.13 eV on average (6% of the mean value), and by over 0.1 eV in 3 of 11. One ordered boundary or interface at 0 K isn't a real one, which is more disordered and has many routes. ", "lab_check": "Too few measurements could be compared to pass or fail our migration barriers in conducting compounds. The mean error of r²SCAN was 1.56 eV for 3 loosely measured activation energies of guests in films of TiN (205% of their size, with all of ours too high). Such measurements disagree widely, and a film may have open gaps between its grains.", "clean_boundary": {"method": "r²SCAN", "crystal": "CsCl type", "sigma": 5, "disorientation_deg": 36.87, "energy_J_m2": 1.424, "excess_volume_A": 0.25, "work_of_separation_J_m2": 3.66, "roomiest_hole_radius_A": 2.05, "roomiest_hole_radius_in_the_bulk_A": 1.67, "repeat_in_coincidence_cells": 1, "found_by": "A search of 759 trials on interatomic potentials, ranked by the learned PET-MAD, varied the grains' slide, the boundary's number of atoms and its repeat, at the crystal's composition. r²SCAN relaxed the lowest candidates, and this is the lowest of those that ended soundly, or the simplest that ties with it."}, "doubts": ["Some of these results are doubtful; see the notes after them."], "in_the_perfect_crystal": [{"defect": "Mg in place of Ru, with one Ru vacancy", "searched": {"PET-MAD": {"starts": 20, "forms": 6, "paths": 7}, "r²SCAN": {"forms": 5, "paths": 2, "further_tops_looked_at": 2}}, "forms": [{"form": "A", "Mg": {"neighbours_A": {"Al": [2.74, 2.74, 2.74, 2.74, 2.74, 2.74, 2.74, 2.74], "Ru": [2.88, 2.88, 2.91, 2.91, 2.91, 2.91]}, "next_atom_beyond_those_A": 4.23, "Voronoi_volume_A3": 14.7, "from_the_nearest_Ru_site_A": 0.0, "Bader_charge_e": 1.57}, "emptiest_Ru_site_before_it_was_emptied": {"neighbours_A": {"Al": [2.58, 2.58, 2.58, 2.58, 2.58, 2.58, 2.58, 2.58], "Ru": [2.98, 2.98, 2.98, 2.98, 2.98, 2.98]}, "next_atom_beyond_those_A": 4.22, "Voronoi_volume_A3": 13.3}, "nearest_atom_to_that_site_now_A": 2.57, "Mg_to_that_A": 5.97, "over_the_lowest_form_eV": {"r²SCAN": 0.0}}, {"form": "B", "Mg": {"neighbours_A": {"Al": [2.72, 2.72, 2.72, 2.72, 2.77, 2.77, 2.77, 2.78], "Ru": [2.87, 2.88, 2.88, 2.88, 2.88]}, "next_atom_beyond_those_A": 4.2, "Voronoi_volume_A3": 15.2, "from_the_nearest_Ru_site_A": 0.05, "Bader_charge_e": 1.56}, "emptiest_Ru_site_before_it_was_emptied": {"neighbours_A": {"Al": [2.58, 2.58, 2.58, 2.58, 2.58, 2.58, 2.58, 2.58], "Ru": [2.98, 2.98, 2.98, 2.98, 2.98, 2.98]}, "next_atom_beyond_those_A": 4.22, "Voronoi_volume_A3": 13.3}, "nearest_atom_to_that_site_now_A": 2.6, "Mg_to_that_A": 3.03, "over_the_lowest_form_eV": {"r²SCAN": 0.13}}, {"form": "C", "Mg": {"neighbours_A": {"Al": [2.73, 2.74, 2.74, 2.74, 2.74, 2.74, 2.75, 2.75], "Ru": [2.9, 2.9, 2.91, 2.91, 2.92, 2.92]}, "next_atom_beyond_those_A": 4.22, "Voronoi_volume_A3": 14.7, "from_the_nearest_Ru_site_A": 0.01, "Bader_charge_e": 1.57}, "emptiest_Ru_site_before_it_was_emptied": {"neighbours_A": {"Al": [2.58, 2.58, 2.58, 2.58, 2.58, 2.58, 2.58, 2.58], "Ru": [2.98, 2.98, 2.98, 2.98, 2.98, 2.98]}, "next_atom_beyond_those_A": 4.22, "Voronoi_volume_A3": 13.3}, "nearest_atom_to_that_site_now_A": 2.52, "Mg_to_that_A": 4.21, "over_the_lowest_form_eV": {"r²SCAN": 0.25}}], "main_hops": [{"hop": 1, "between_forms": ["B", "B"], "atoms_that_move_A": [["Mg", 3.07]], "Mg_at_the_top": {"neighbours_A": {"Al": [2.51, 2.51, 2.51, 2.51]}, "next_atom_beyond_those_A": 3.25, "Voronoi_volume_A3": 19.1, "Bader_charge_e": 1.55}, "top_over_its_two_ends_eV": {"r²SCAN": [1.56, 1.56]}, "top_over_the_lowest_form_eV": {"r²SCAN": 1.69}}, {"hop": 2, "between_forms": ["B", "C"], "atoms_that_move_A": [["Ru", 2.95]], "Ru_at_the_top": {"neighbours_A": {"Al": [2.38, 2.38, 2.39, 2.39]}, "next_atom_beyond_those_A": 3.25, "Voronoi_volume_A3": 17.9, "Bader_charge_e": -1.7}, "top_over_its_two_ends_eV": {"r²SCAN": [2.21, 2.09]}, "top_over_the_lowest_form_eV": {"r²SCAN": 2.34}}], "lowest_route_in_any_direction": {"hops_in_a_repeat": 5, "repeat_A": 2.98, "highest_hop": 2, "migration_barrier_eV": {"r²SCAN": 2.34, "PBEsol": 2.45, "RPBE": 2.19}}}], "at_the_boundary": [{"defect": "Mg in place of Ru, with one Ru vacancy", "searched": {"PET-MAD": {"starts": 158, "forms": 178, "paths": 460}, "r²SCAN": {"forms": 24, "paths": 15, "further_tops_looked_at": 2}}, "forms": [{"form": "A", "Mg": {"height_A": 0.19, "neighbours_A": {"Ru": [2.66, 2.7, 2.77, 3.15, 3.28], "Al": [2.7, 2.72, 2.81, 2.92, 3.21, 3.34]}, "next_atom_beyond_those_A": 3.46, "Voronoi_volume_A3": 18.5, "from_the_nearest_Ru_site_A": 0.88, "Bader_charge_e": 1.56}, "emptiest_Ru_site_before_it_was_emptied": {"height_A": 1.69, "neighbours_A": {"Al": [2.5, 2.5, 2.54, 2.54, 2.68, 2.68], "Ru": [2.57, 2.57, 2.9, 2.96, 2.98, 2.98, 3.08]}, "next_atom_beyond_those_A": 3.55, "Voronoi_volume_A3": 13.3}, "nearest_atom_to_that_site_now_A": 1.8, "Mg_to_that_A": 1.8, "over_the_lowest_form_eV": {"r²SCAN": 0.0}}, {"form": "B", "Mg": {"height_A": 0.38, "neighbours_A": {"Ru": [2.43, 2.74, 2.82, 2.9], "Al": [2.71, 2.73, 2.78, 2.8, 3.02, 3.04]}, "next_atom_beyond_those_A": 3.48, "Voronoi_volume_A3": 17.5, "from_the_nearest_Ru_site_A": 1.47, "Bader_charge_e": 1.55}, "emptiest_Ru_site_before_it_was_emptied": {"height_A": 0.3, "neighbours_A": {"Al": [2.41, 2.44, 2.7], "Ru": [2.57, 2.57, 2.77, 2.77, 2.98, 2.98]}, "next_atom_beyond_those_A": 3.18, "Voronoi_volume_A3": 15.1}, "nearest_atom_to_that_site_now_A": 1.52, "Mg_to_that_A": 1.52, "over_the_lowest_form_eV": {"r²SCAN": 0.15}}, {"form": "C", "Mg": {"height_A": 0.18, "neighbours_A": {"Al": [2.49, 2.64, 2.72, 2.96], "Ru": [2.53, 2.59, 2.93, 2.93, 3.13]}, "next_atom_beyond_those_A": 3.29, "Voronoi_volume_A3": 17.2, "from_the_nearest_Ru_site_A": 0.18, "Bader_charge_e": 1.57}, "emptiest_Ru_site_before_it_was_emptied": {"height_A": 0.3, "neighbours_A": {"Al": [2.41, 2.44, 2.7], "Ru": [2.57, 2.57, 2.77, 2.77, 2.98, 2.98]}, "next_atom_beyond_those_A": 3.18, "Voronoi_volume_A3": 15.1}, "nearest_atom_to_that_site_now_A": 2.09, "Mg_to_that_A": 2.86, "over_the_lowest_form_eV": {"r²SCAN": 0.16}}, {"form": "D", "Mg": {"height_A": 0.4, "neighbours_A": {"Ru": [2.43, 2.78, 2.86, 2.87, 2.96], "Al": [2.65, 2.72, 2.72, 2.79, 2.93, 3.0]}, "next_atom_beyond_those_A": 3.5, "Voronoi_volume_A3": 16.4, "from_the_nearest_Ru_site_A": 1.41, "Bader_charge_e": 1.56}, "emptiest_Ru_site_before_it_was_emptied": {"height_A": 0.3, "neighbours_A": {"Al": [2.41, 2.44, 2.7], "Ru": [2.57, 2.57, 2.77, 2.77, 2.98, 2.98]}, "next_atom_beyond_those_A": 3.18, "Voronoi_volume_A3": 15.1}, "nearest_atom_to_that_site_now_A": 1.58, "Mg_to_that_A": 1.58, "host_atoms_well_off_their_sites": 1, "over_the_lowest_form_eV": {"r²SCAN": 0.55}}, {"form": "E", "Mg": {"height_A": 0.19, "neighbours_A": {"Al": [2.52, 2.64, 2.73, 2.95], "Ru": [2.56, 2.58, 2.9, 3.0, 3.08]}, "next_atom_beyond_those_A": 3.25, "Voronoi_volume_A3": 16.7, "from_the_nearest_Ru_site_A": 0.14, "Bader_charge_e": 1.58}, "emptiest_Ru_site_before_it_was_emptied": {"height_A": 4.49, "neighbours_A": {"Al": [2.57, 2.57, 2.57, 2.57, 2.59, 2.59, 2.59, 2.59], "Ru": [2.9, 2.93, 2.98, 2.98, 3.02, 3.06]}, "next_atom_beyond_those_A": 4.16, "Voronoi_volume_A3": 13.2}, "nearest_atom_to_that_site_now_A": 2.52, "Mg_to_that_A": 4.89, "over_the_lowest_form_eV": {"r²SCAN": 0.77}}, {"form": "F", "Mg": {"height_A": 3.75, "neighbours_A": {"Al": [2.66, 2.66, 2.68, 2.68, 2.7, 2.7, 2.75, 2.75], "Ru": [2.77, 2.77, 2.89, 2.9, 3.18]}, "next_atom_beyond_those_A": 4.1, "Voronoi_volume_A3": 14.6, "from_the_nearest_Ru_site_A": 0.09, "Bader_charge_e": 1.56}, "emptiest_Ru_site_before_it_was_emptied": {"height_A": 2.54, "neighbours_A": {"Al": [2.52, 2.52, 2.54, 2.54, 2.61, 2.61, 2.66, 2.66], "Ru": [2.98, 2.98, 3.08, 3.08, 3.09]}, "next_atom_beyond_those_A": 3.63, "Voronoi_volume_A3": 13.9}, "nearest_atom_to_that_site_now_A": 2.38, "Mg_to_that_A": 3.16, "over_the_lowest_form_eV": {"r²SCAN": 2.06}}, {"form": "G", "Mg": {"height_A": 2.65, "neighbours_A": {"Al": [2.66, 2.66, 2.68, 2.68, 2.76, 2.76, 2.77, 2.77], "Ru": [2.86, 2.86, 2.86, 3.0]}, "next_atom_beyond_those_A": 3.76, "Voronoi_volume_A3": 15.4, "from_the_nearest_Ru_site_A": 0.16, "Bader_charge_e": 1.55}, "emptiest_Ru_site_before_it_was_emptied": {"height_A": 3.68, "neighbours_A": {"Al": [2.44, 2.44, 2.55, 2.55, 2.58, 2.58, 2.58, 2.58]}, "next_atom_beyond_those_A": 2.9, "Voronoi_volume_A3": 12.8}, "nearest_atom_to_that_site_now_A": 2.4, "Mg_to_that_A": 3.14, "over_the_lowest_form_eV": {"r²SCAN": 2.11}}, {"form": "H", "Mg": {"height_A": 3.77, "neighbours_A": {"Al": [2.68, 2.68, 2.68, 2.68, 2.7, 2.7, 2.77, 2.77], "Ru": [2.77, 2.79, 2.9, 2.9, 2.96]}, "next_atom_beyond_those_A": 4.11, "Voronoi_volume_A3": 14.5, "from_the_nearest_Ru_site_A": 0.08, "Bader_charge_e": 1.56, "moment_muB": 0.0}, "emptiest_Ru_site_before_it_was_emptied": {"height_A": 0.61, "neighbours_A": {"Al": [2.59, 2.59, 2.65, 2.65, 2.68, 2.68, 3.17, 3.17], "Ru": [2.77, 2.77, 2.96, 2.98, 2.98, 3.19]}, "next_atom_beyond_those_A": 3.4, "Voronoi_volume_A3": 14.9}, "nearest_atom_to_that_site_now_A": 2.48, "Mg_to_that_A": 3.27, "over_the_lowest_form_eV": {"r²SCAN": 2.49}}], "main_hops": [{"hop": 1, "between_forms": ["D", "C"], "atoms_that_move_A": [["Ru", 1.53], ["Mg", 1.47]], "Mg_at_the_top": {"height_A": 0.37, "neighbours_A": {"Ru": [2.42, 2.75, 2.84, 2.93], "Al": [2.66, 2.73, 2.74, 2.82, 2.95, 3.02]}, "next_atom_beyond_those_A": 3.33, "Voronoi_volume_A3": 16.9, "Bader_charge_e": 1.55, "moment_muB": 0.0}, "top_over_its_two_ends_eV": {"r²SCAN": [0.08, 0.47]}, "top_over_the_lowest_form_eV": {"r²SCAN": 0.63}}, {"hop": 2, "between_forms": ["E", "E"], "atoms_that_move_A": [["Ru", 2.91]], "Ru_at_the_top": {"height_A": 4.45, "neighbours_A": {"Al": [2.37, 2.38, 2.39, 2.44]}, "next_atom_beyond_those_A": 3.18, "Voronoi_volume_A3": 17.7, "Bader_charge_e": -1.51}, "top_over_its_two_ends_eV": {"r²SCAN": [1.42, 1.42]}, "top_over_the_lowest_form_eV": {"r²SCAN": 2.19}}, {"hop": 3, "between_forms": ["G", "F"], "atoms_that_move_A": [["Mg", 3.21]], "Mg_at_the_top": {"height_A": 3.06, "neighbours_A": {"Al": [2.49, 2.49, 2.52, 2.52]}, "next_atom_beyond_those_A": 3.08, "Voronoi_volume_A3": 19.2, "Bader_charge_e": 1.56}, "top_over_its_two_ends_eV": {"r²SCAN": [1.84, 1.88]}, "top_over_the_lowest_form_eV": {"r²SCAN": 3.95}}, {"hop": 4, "between_forms": ["H", "F"], "atoms_that_move_A": [["Ru", 3.75]], "Ru_at_the_top": {"height_A": 0.65, "neighbours_A": {"Al": [2.29, 2.29, 2.32, 2.32]}, "next_atom_beyond_those_A": 2.7, "Voronoi_volume_A3": 15.7}, "top_over_its_two_ends_eV": {"r²SCAN": [2.37, 2.8]}, "top_over_the_lowest_form_eV": {"r²SCAN": 4.87}}], "lowest_route_along_[001]": {"hops_in_a_repeat": 9, "repeat_A": {"[001]": 2.98, "[1-30]": 0.0}, "highest_hop": 2, "migration_barrier_eV": {"r²SCAN": 2.19, "PBEsol": 2.41, "RPBE": 2.12}}, "lowest_route_along_[1-30]": {"hops_in_a_repeat": 20, "repeat_A": {"[001]": 0.0, "[1-30]": 9.43}, "highest_hop": 4, "migration_barrier_eV": {"r²SCAN": 4.87, "PBEsol": 4.89, "RPBE": 4.5}}}], "result": {"in the perfect crystal": {"migration_barrier_eV": {"r²SCAN": 2.34, "PBEsol": 2.45, "RPBE": 2.19}}, "along [001]": {"migration_barrier_eV": {"r²SCAN": 2.19, "PBEsol": 2.41, "RPBE": 2.12}}, "along [1-30]": {"migration_barrier_eV": {"r²SCAN": 4.87, "PBEsol": 4.89, "RPBE": 4.5}}, "segregation_energy_eV_negative_if_bound": {"r²SCAN": -1.64, "PBEsol": -1.78, "RPBE": -1.63}, "easiest_top_over_the_lowest_state_in_the_perfect_crystal_eV": {"r²SCAN": 0.55, "PBEsol": 0.63, "RPBE": 0.49}, "easiest_direction_less_the_perfect_crystal_eV": {"r²SCAN": -0.16, "PBEsol": -0.04, "RPBE": -0.07}, "agreement": "In r²SCAN and RPBE the migration barrier is lower along the boundary. In PBEsol the difference is within 0.05 eV of zero. They span 0.12 eV, or 75% of the largest.", "with_the_segregation_energy_counted": {"about": "That difference plus the segregation energy is the change in the activation energy of the flux that this defect carries, while it's dilute and in equilibrium with the perfect crystal. A strongly bound one soon fills its sites, and then gains less. Another defect may carry more.", "easiest_direction_less_the_perfect_crystal_eV": {"r²SCAN": -1.79, "PBEsol": -1.82, "RPBE": -1.7}, "agreement": "The methods agree on the sign. In r²SCAN, PBEsol and RPBE that flux has a lower activation energy along the boundary. They span 0.12 eV, or 7% of the largest."}, "log10_rates": {"about": "The common logarithm of (kT/h) exp(−E/kT), per second, with that migration barrier as E. The prefactor is assumed, and entropies and correlation are left out, so it may be off by a few powers of ten. It's for a defect that is already there.", "at_100_C": {"easiest direction": {"r²SCAN": -16.7, "PBEsol": -19.7, "RPBE": -15.7, "spread": 4.0}, "perfect crystal": {"r²SCAN": -18.7, "PBEsol": -20.2, "RPBE": -16.7, "spread": 3.5}}, "at_400_C": {"easiest direction": {"r²SCAN": -3.2, "PBEsol": -4.9, "RPBE": -2.7, "spread": 2.2}, "perfect crystal": {"r²SCAN": -4.4, "PBEsol": -5.2, "RPBE": -3.2, "spread": 2.0}}}}, "structures": {"of": "Mg in place of Ru, with one Ru vacancy, at the boundary, relaxed in r²SCAN", "cell_A": [[8.9491, 0.0, 0.0], [0.0, 9.4332, 0.0], [0.0, 0.0, 25.0331]], "boundary_at_z_A": 12.52, "symbols": "Al Al Al Al Al Al Al Al Al Al Al Al Ru Ru Ru Ru Ru Ru Ru Ru Ru Ru Ru Ru Al Al Al Al Al Al Al Al Al Al Al Al Al Al Al Al Al Al Al Al Al Al Al Al Al Al Al Al Al Al Al Al Al Al Al Al Al Al Al Al Al Al Al Al Al Al Al Al Al Al Al Al Al Al Al Al Al Al Al Al Al Al Al Al Al Al Ru Ru Ru Ru Ru Ru Ru Ru Ru Ru Ru Ru Ru Ru Ru Ru Ru Ru Ru Ru Ru Ru Ru Ru Ru Ru Ru Ru Ru Ru Ru Ru Ru Ru Ru Ru Ru Ru Ru Ru Ru Ru Ru Ru Ru Ru Ru Ru Ru Ru Ru Ru Ru Ru Ru Ru Ru Ru Ru Ru Ru Ru Ru Ru Mg", "lowest_form_A": [[0.0, 4.1, 0.86], [0.0, 0.98, 1.96], [0.0, 8.63, 23.53], [0.0, 1.79, 24.47], [2.98, 4.1, 0.86], [2.98, 0.98, 1.96], [2.98, 8.63, 23.53], [2.98, 1.79, 24.47], [5.97, 4.1, 0.86], [5.97, 0.98, 1.96], [5.97, 8.63, 23.53], [5.97, 1.79, 24.47], [1.49, 8.68, 0.61], [1.49, 5.92, 1.69], [1.49, 3.82, 23.87], [0.0, 6.54, 24.73], [4.47, 8.68, 0.61], [4.47, 5.92, 1.69], [4.47, 3.82, 23.87], [2.98, 6.54, 24.73], [7.46, 8.68, 0.61], [7.46, 5.92, 1.69], [7.46, 3.82, 23.87], [5.97, 6.54, 24.73], [0.0, 7.76, 2.63], [0.0, 4.82, 3.62], [0.0, 2.04, 4.54], [0.0, 8.57, 5.56], [-0.0, 5.81, 6.37], [0.0, 2.91, 7.4], [0.01, 0.14, 8.32], [0.0, 6.63, 9.33], [-0.02, 3.94, 10.08], [-0.01, 0.87, 11.03], [0.01, 7.72, 11.98], [0.01, 5.39, 13.39], [-0.03, 8.39, 14.52], [-0.03, 1.63, 15.1], [0.03, 4.59, 16.1], [0.02, 7.39, 17.07], [0.0, 0.86, 18.06], [0.01, 3.62, 18.87], [0.01, 6.53, 19.91], [0.0, 9.31, 20.82], [0.0, 2.82, 21.81], [0.0, 5.48, 22.53], [2.98, 7.75, 2.64], [2.98, 4.82, 3.63], [2.98, 2.04, 4.54], [2.98, 8.57, 5.56], [2.98, 5.81, 6.38], [2.99, 2.92, 7.4], [2.99, 0.13, 8.32], [2.98, 6.64, 9.31], [2.98, 4.0, 9.98], [2.97, 0.82, 11.05], [2.97, 7.65, 12.0], [2.9, 5.15, 13.4], [3.07, 8.4, 14.52], [2.88, 1.68, 14.96], [2.95, 4.61, 16.15], [3.0, 7.4, 17.07], [2.99, 0.86, 18.07], [2.99, 3.62, 18.87], [2.99, 6.52, 19.9], [2.99, 9.31, 20.82], [2.98, 2.82, 21.81], [2.99, 5.48, 22.53], [5.96, 7.75, 2.64], [5.97, 4.82, 3.62], [5.96, 2.04, 4.54], [5.96, 8.57, 5.56], [5.98, 5.81, 6.37], [5.96, 2.92, 7.4], [5.96, 0.13, 8.32], [5.97, 6.64, 9.32], [5.97, 3.98, 10.02], [5.98, 0.83, 11.03], [5.99, 7.71, 11.98], [5.98, 5.34, 13.38], [5.96, 8.39, 14.5], [6.06, 1.62, 15.09], [6.03, 4.6, 16.14], [5.96, 7.38, 17.06], [5.98, 0.88, 18.07], [5.97, 3.61, 18.86], [5.97, 6.53, 19.9], [5.97, 9.31, 20.82], [5.97, 2.82, 21.81], [5.97, 5.48, 22.53], [1.49, 2.96, 2.55], [1.49, 0.11, 3.69], [1.49, 6.73, 4.49], [1.49, 3.88, 5.5], [1.5, 1.06, 6.45], [1.49, 7.64, 7.42], [1.47, 4.85, 8.25], [1.51, 2.03, 9.38], [1.5, 8.51, 10.18], [1.52, 5.62, 11.35], [1.54, 0.26, 13.07], [1.52, 6.48, 15.06], [1.51, 9.35, 16.19], [1.5, 2.68, 16.97], [1.5, 5.53, 17.98], [1.5, 8.38, 18.96], [1.5, 1.8, 19.92], [1.5, 4.6, 20.75], [1.5, 7.44, 21.87], [1.49, 0.95, 22.69], [4.47, 2.96, 2.55], [4.47, 0.11, 3.69], [4.47, 6.73, 4.49], [4.47, 3.89, 5.5], [4.47, 1.06, 6.45], [4.47, 7.64, 7.42], [4.49, 4.86, 8.24], [4.47, 2.03, 9.4], [4.47, 8.5, 10.2], [4.48, 5.61, 11.38], [3.33, 2.97, 12.11], [4.51, 0.74, 13.15], [4.52, 3.47, 14.34], [4.46, 6.4, 15.05], [4.49, 9.35, 16.22], [4.46, 2.68, 16.93], [4.49, 5.53, 18.0], [4.48, 8.38, 18.95], [4.48, 1.8, 19.92], [4.48, 4.6, 20.75], [4.48, 7.44, 21.87], [4.48, 0.95, 22.7], [7.46, 2.96, 2.55], [7.46, 0.11, 3.69], [7.46, 6.73, 4.49], [7.46, 3.88, 5.5], [7.46, 1.06, 6.44], [7.46, 7.64, 7.42], [7.47, 4.85, 8.26], [7.45, 2.01, 9.34], [7.46, 8.52, 10.18], [7.46, 5.67, 11.36], [5.88, 2.94, 12.23], [7.46, 0.5, 13.09], [7.49, 3.53, 14.15], [7.47, 6.44, 15.1], [7.46, 9.29, 16.23], [7.49, 2.69, 16.98], [7.47, 5.54, 18.01], [7.46, 8.37, 18.95], [7.47, 1.8, 19.92], [7.46, 4.6, 20.75], [7.46, 7.44, 21.87], [7.46, 0.95, 22.7], [0.73, 2.89, 12.7]], "top_of_the_easiest_route_A": [[0.0, 4.1, 0.86], [0.0, 0.98, 1.96], [0.0, 8.63, 23.53], [0.0, 1.79, 24.47], [2.98, 4.1, 0.86], [2.98, 0.98, 1.96], [2.98, 8.63, 23.53], [2.98, 1.79, 24.47], [5.97, 4.1, 0.86], [5.97, 0.98, 1.96], [5.97, 8.63, 23.53], [5.97, 1.79, 24.47], [1.49, 8.68, 0.61], [1.49, 5.92, 1.69], [1.49, 3.82, 23.87], [0.0, 6.54, 24.73], [4.47, 8.68, 0.61], [4.47, 5.92, 1.69], [4.47, 3.82, 23.87], [2.98, 6.54, 24.73], [7.46, 8.68, 0.61], [7.46, 5.92, 1.69], [7.46, 3.82, 23.87], [5.97, 6.54, 24.73], [0.0, 7.76, 2.63], [0.0, 4.81, 3.62], [0.0, 2.04, 4.54], [0.0, 8.57, 5.54], [0.0, 5.82, 6.35], [0.0, 2.91, 7.38], [0.0, 0.12, 8.29], [0.0, 6.64, 9.29], [0.0, 4.01, 9.92], [0.0, 0.76, 10.96], [0.0, 7.7, 11.95], [0.0, 5.4, 13.39], [0.0, 8.38, 14.48], [0.0, 1.56, 14.78], [0.0, 4.82, 16.02], [0.0, 7.41, 17.08], [0.0, 0.6, 18.18], [-0.0, 3.73, 19.1], [0.0, 6.5, 19.94], [0.0, 9.27, 20.84], [0.0, 2.83, 21.84], [0.0, 5.48, 22.55], [2.98, 7.76, 2.63], [2.98, 4.82, 3.62], [2.98, 2.04, 4.54], [2.98, 8.57, 5.54], [2.99, 5.82, 6.35], [2.99, 2.91, 7.39], [2.99, 0.14, 8.31], [3.0, 6.63, 9.29], [2.97, 3.98, 9.99], [2.98, 0.85, 11.02], [2.96, 7.69, 11.99], [3.0, 5.32, 13.39], [3.04, 8.45, 14.52], [2.91, 1.66, 15.13], [2.92, 4.56, 16.16], [2.98, 7.39, 17.08], [2.92, 0.86, 18.07], [2.94, 3.61, 18.87], [3.01, 6.49, 19.9], [2.99, 9.32, 20.82], [2.99, 2.79, 21.8], [3.01, 5.48, 22.55], [5.97, 7.76, 2.63], [5.96, 4.82, 3.62], [5.96, 2.04, 4.54], [5.96, 8.57, 5.54], [5.96, 5.82, 6.35], [5.96, 2.91, 7.39], [5.96, 0.14, 8.31], [5.95, 6.63, 9.29], [5.98, 3.98, 9.99], [5.97, 0.85, 11.02], [5.99, 7.69, 11.99], [5.95, 5.32, 13.39], [5.91, 8.45, 14.52], [6.04, 1.66, 15.13], [6.03, 4.56, 16.16], [5.97, 7.39, 17.08], [6.03, 0.86, 18.07], [6.01, 3.61, 18.87], [5.94, 6.49, 19.9], [5.96, 9.32, 20.82], [5.96, 2.79, 21.8], [5.94, 5.48, 22.55], [1.49, 2.96, 2.54], [1.49, 0.11, 3.69], [1.49, 6.73, 4.48], [1.49, 3.88, 5.48], [1.5, 1.06, 6.43], [1.5, 7.64, 7.4], [1.5, 4.86, 8.2], [1.49, 2.02, 9.35], [1.51, 8.49, 10.16], [1.5, 5.64, 11.33], [1.53, 0.43, 13.05], [1.5, 3.54, 14.28], [1.53, 6.51, 15.08], [1.45, 9.37, 16.2], [1.46, 5.5, 17.99], [1.53, 8.31, 18.99], [1.45, 1.79, 19.9], [1.52, 4.6, 20.81], [1.5, 7.43, 21.88], [1.49, 0.95, 22.69], [4.47, 2.96, 2.54], [4.47, 0.11, 3.68], [4.47, 6.73, 4.48], [4.47, 3.88, 5.48], [4.47, 1.06, 6.44], [4.47, 7.65, 7.4], [4.48, 4.85, 8.23], [4.48, 2.04, 9.41], [4.48, 8.5, 10.2], [4.47, 5.61, 11.35], [3.18, 2.98, 12.21], [4.48, 0.78, 13.15], [4.47, 3.47, 14.36], [4.47, 6.44, 15.1], [4.47, 9.38, 16.25], [4.47, 2.67, 17.02], [4.47, 5.5, 17.98], [4.47, 8.38, 18.95], [4.47, 1.8, 19.88], [4.47, 4.57, 20.76], [4.47, 7.44, 21.87], [4.47, 0.95, 22.7], [7.46, 2.96, 2.54], [7.46, 0.11, 3.69], [7.46, 6.73, 4.48], [7.46, 3.88, 5.48], [7.46, 1.06, 6.43], [7.45, 7.64, 7.4], [7.45, 4.86, 8.2], [7.46, 2.02, 9.35], [7.44, 8.49, 10.16], [7.45, 5.64, 11.33], [5.77, 2.98, 12.21], [7.42, 0.43, 13.05], [7.45, 3.54, 14.29], [7.42, 6.51, 15.07], [7.5, 9.37, 16.2], [8.95, 2.65, 16.97], [7.49, 5.5, 17.98], [7.42, 8.31, 18.99], [7.5, 1.79, 19.9], [7.43, 4.6, 20.81], [7.45, 7.43, 21.88], [7.46, 0.95, 22.69], [-0.0, 2.91, 12.28]]}, "notes_on_the_results": {"doubts": ["For Mg in place of Ru, with one Ru vacancy, at the boundary: in this narrow cell it can travel through its periodic image, by a closed row of displaced atoms or by leaving a part of itself behind, which is no lone defect's route. Such forms, and the hops whose proposed paths do so, were set aside, though one such form lies 0.21 eV lower in r²SCAN, at the relaxations' settings. ", "For Mg in place of Ru, with one Ru vacancy, at the boundary: its route along [1-30] passes a form with an atom on another element's site, and such routes weren't sought systematically."]}, "run_times": ["search for forms and paths on the learned potential PET-MAD, 2 runs (155 atoms): 1,620 to 3,749 s each on 16 vCPUs (AMD EPYC).", "r²SCAN relaxations of forms, paths and saddles in the DFT code, 14 runs (155 atoms): 10 to 144 s each on one H100.", "force constants on the learned potential PET-MAD, from which DFT's optimiser starts, 11 runs (155 atoms): 44 to 295 s each on 8 vCPUs (AMD EPYC, Intel Xeon).", "search for forms and paths on the learned potential PET-MAD, 14 runs (127 to 155 atoms): 2 to 399 s each on 8 vCPUs (AMD EPYC, Intel Xeon).", "r²SCAN single point, with a search for lower electronic states, in the DFT code, 17 runs (127 to 155 atoms): 33 to 69 s each on one H100.", "PBEsol stresses of the perfect crystal, for its lattice, in the DFT code (2 atoms): 5 s on 16 vCPUs (AMD EPYC).", "PBEsol single point, with a search for lower electronic states, in the DFT code, 5 runs (127 to 155 atoms): 18 to 27 s each on one H100.", "RPBE stresses of the perfect crystal, for its lattice, in the DFT code (2 atoms): 5 s on 16 vCPUs (AMD EPYC).", "RPBE single point, with a search for lower electronic states, in the DFT code, 5 runs (127 to 155 atoms): 19 to 26 s each on one H100.", "r²SCAN single point, with a search for lower electronic states, in the DFT code, 2 runs (128 to 156 atoms): 28 to 42 s each on one H200.", "PBEsol single point, with a search for lower electronic states, in the DFT code, 2 runs (128 to 156 atoms): 17 to 23 s each on one H200.", "RPBE single point, with a search for lower electronic states, in the DFT code, 2 runs (128 to 156 atoms): 17 to 27 s each on one H200.", "r²SCAN relaxations of forms, paths and saddles in the DFT code, 6 runs (127 atoms): 172 to 540 s each on 8 vCPUs (AMD EPYC 9755)."]}